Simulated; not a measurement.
{"formula": "Ca3Pd3Al8", "space_group": "C2/m", "property": "electric field gradients and quadrupole couplings", "method": {"name": "r²SCAN", "program": "our DFT code", "known_error": "In our tests on 74 crystals, 83 quadrupole couplings of various elements lay typically 10% from the measured ones, and within 25% four times in five, though small ones can be far off."}, "notes": ["The gradients are for atoms at rest. Vzz is the tensor's principal value of largest size. A coupling is the size of eQVzz/h, for the isotope's tabulated quadrupole moment Q (Stone, IAEA, INDC(NDS)-0833, 2021). A site's number counts its element's sites in the structure's order."], "caution": "Some of these results are doubtful; see the notes after them.", "structure": {"cell": {"a": 15.733, "b": 4.44, "c": 9.014, "beta": 123.37}, "sites": [["Ca", "2a", 0, 0, 0], ["Ca", "4i", 0.2877, 0, 0.2976], ["Pd", "2c", 0, 0, 0.5], ["Pd", "4i", 0.3345, 0, 0.0011], ["Al", "4i", 0.1344, 0, 0.4231], ["Al", "4i", 0.1394, 0, 0.8428], ["Al", "4i", 0.3446, 0, 0.7225], ["Al", "4i", 0.4951, 0, 0.325]], "relaxed_in": "r²SCAN", "starting_structure": "a calculated one from the Alexandria database"}, "values": {"sites": {"Ca1": {"Vzz_1e21_V_per_m2": -1.89, "asymmetry": 0.55, "isotope": "43Ca", "quadrupole_coupling_size_MHz": 1.86, "highest_NQR_line_MHz": 0.386}, "Ca2": {"Vzz_1e21_V_per_m2": 0.67, "asymmetry": 0.12, "isotope": "43Ca", "quadrupole_coupling_size_MHz": 0.664, "highest_NQR_line_MHz": 0.142}, "Pd1": {"Vzz_1e21_V_per_m2": 2.42, "asymmetry": 0.44, "isotope": "105Pd", "quadrupole_coupling_size_MHz": 38.6, "highest_NQR_line_MHz": 11.2}, "Pd2": {"Vzz_1e21_V_per_m2": -6.35, "asymmetry": 0.01, "isotope": "105Pd", "quadrupole_coupling_size_MHz": 101, "highest_NQR_line_MHz": 30.4}, "Al1": {"Vzz_1e21_V_per_m2": -1.84, "asymmetry": 0.42, "Vzz_axis": "at 26° to its shortest bond (to Pd)", "isotope": "27Al", "quadrupole_coupling_size_MHz": 6.53, "highest_NQR_line_MHz": 1.9}, "Al2": {"Vzz_1e21_V_per_m2": 3.05, "asymmetry": 0.17, "Vzz_axis": "at 73° to its shortest bond (to Pd)", "isotope": "27Al", "quadrupole_coupling_size_MHz": 10.8, "highest_NQR_line_MHz": 3.23}, "Al3": {"Vzz_1e21_V_per_m2": 1.71, "asymmetry": 0.53, "Vzz_axis": "towards a neighbouring Al", "isotope": "27Al", "quadrupole_coupling_size_MHz": 6.07, "highest_NQR_line_MHz": 1.74}, "Al4": {"Vzz_1e21_V_per_m2": -1.16, "asymmetry": 1.0, "isotope": "27Al", "quadrupole_coupling_size_MHz": 4.12, "highest_NQR_line_MHz": 1.09}}}, "ground_state": {"method": "r²SCAN", "program": "our DFT code", "energy_above_hull_meV_per_atom": 67, "magnetic_order": "none"}, "notes_on_the_results": {"notes": ["By Löwdin's projections, Al1's p orbital along the axis of Vzz holds 0.85 electrons, and the two across it 0.70 each on average; Al2's p orbital along the axis of Vzz holds 0.62 electrons, and the two across it 0.79 each on average; Al3's p orbital along the axis of Vzz holds 0.72 electrons, and the two across it 0.81 each on average. These counts move charge from anions to cations, so they compare only between sites with like neighbours, and to about 0.03 electron. In our tests an imbalance of under 0.2 electron followed the gradient poorly.", "The gradient at Pd1 and Pd2 is what is left of large parts that cancel. In our repeats of gradients over 0.3 × 10²¹ V/m² that passed our other checks, our DFT code's and VASP's sizes differed by over a quarter at 3 of 36 sites of Pd and 12 of 55 of Pt.", "At Ca1, Ca2, Pd1 and Pd2, a coarser mesh of k-points may change the gradient by up to a quarter, or by 0.04 × 10²¹ V/m² where it is small.", "Where the asymmetry is near 1, Vzz's sign and axis say little."]}, "run_times": {"this_property": ["Our DFT code, r²SCAN single point with electric field gradients, 2 runs (14 atoms): 12 s (360 k-points) and 18 s (756 k-points) on 16 vCPUs (AMD EPYC).", "Our DFT code, r²SCAN single point (14 atoms, 360 k-points): 17 s on 16 vCPUs (AMD EPYC).", "Together these used 13 vCPU-minutes."]}}